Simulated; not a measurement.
{"formula": "NiPt5P", "space_group": "P4/mmm", "property": "magnetic ground state among collinear orders", "method": {"name": "r²SCAN", "program": "dft", "known_error": "On metals of V to Ni other than oxides and halides in our tests, it told rightly whether a magnet has a net moment or is an antiferromagnet in 82 of 96, made strong magnets' net moments 14% too large on average, and gave moments to 13 of 22 that have no magnetic order. Its competing phases and elements may have used any of our builds. Put on one zero, their energies agreed within 0.13 meV per atom in nine of ten, but about one magnetic run in fifty ended in another state."}, "notes": ["The moments are spins alone, and a site's is that within a sphere whose radius is about 0.4 of its atom's shortest bond.", "The values with spin–orbit coupling rest on a further run, with no atom moved and the spins started along c. All the others leave it out.", "Plain r²SCAN's moments in the antiferromagnetic metals that we tested were about right where the measured ones are large, but 1 to 2 μB too high where those are about 2 μB or less. Plain r²SCAN also gives moments, small or large, to many metals that have no magnetic order."], "caution": "Some of these results are doubtful; see the notes after them.", "values": {"magnetic_order": "antiferromagnetic", "kind_of_order_is_decided_in_this_method": true, "net_moment_μB_per_formula_unit": 0.0, "site_moments_μB": {"Ni": [1.38, -1.38]}, "with_spin_orbit": {"sizes_of_spin_moments_μB": {"Ni": 1.34}}, "without_it_on_the_same_k_points": {"sizes_of_spin_moments_μB": {"Ni": 1.38}}, "list_of_orders": [{"order": "spins opposed in half of the Ni–Ni pairs at 3.88 Å, half at 5.49 Å and all at 6.91 Å", "energy_meV_per_magnetic_atom": -16.4}, {"order": "the ground state's order (spins opposed in all of the Ni–Ni pairs at 3.88 Å, none at 5.49 Å and none at 6.91 Å)", "energy_meV_per_magnetic_atom": -14.7}, {"order": "spins opposed in all of the Ni–Ni pairs at 3.88 Å, none at 5.49 Å and all at 6.91 Å", "energy_meV_per_magnetic_atom": -13.4}, {"order": "spins opposed in half of the Ni–Ni pairs at 3.88 Å, all at 5.49 Å and none at 6.91 Å", "energy_meV_per_magnetic_atom": -11.1}, {"order": "parallel spins", "energy_meV_per_magnetic_atom": 0}]}, "structure": {"cell": {"a": 3.883, "c": 6.898}, "sites": [["Ni", "1a", 0, 0, 0], ["Pt", "1c", 0.5, 0.5, 0], ["Pt", "4i", 0, 0.5, 0.2886], ["P", "1d", 0.5, 0.5, 0.5]], "relaxed_in": "r²SCAN", "starting_structure": "a calculated one from the Alexandria database"}, "ground_state": {"method": "r²SCAN", "program": "dft", "energy_above_hull_meV_per_atom": 11}, "notes_on_the_results": {"notes": ["By their coarse meshes of k-points, the list's energies can be several meV off.", "Spins are opposed in all of the Ni–Ni pairs at 3.88 Å and in none at 5.49 Å. The spins form alternating (110) layers, 2.7 Å apart.", "This is the lowest state found from eight collinear starts. The list's distances and energies, per Ni, are from rougher runs with fewer k-points, on the structure relaxed from parallel spins. With the two compared states relaxed and with the full k-points, this state lies 15.7 meV per Ni below parallel spins. The order that is lowest in the list ends 1.3 meV per Ni above this one. The list leaves out further states, from −7.0 up.", "By our own fit to the orders' energies, the couplings compete. So a non-collinear order, which this search leaves out, may be lower.", "In its magnetic order, a distortion strains the crystal by up to 0.3% and shifts atoms by up to 0.02 Å, which is averaged out in the structure that is given.", "The search for the ground state has two passes, and its times and messages cover both. That descent is used where it ends clearly lower. The competing phases had no such descent, so a magnetic one may have a lower state too, which would raise the crystal against it. Other runs, those with parallel spins too, may have ended in higher fillings of the orbitals with no warning, so the differences between the magnetic orders can be off either way.", "The filling of the orbitals can lower the symmetry, and so split sites and k-points that would be equivalent. The space group, polarity and names of k-points here are those of the structure with any slight distortion averaged out. To within 0.01 Å, the relaxed atoms themselves have the space group C2/m."]}}